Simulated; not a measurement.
{"formula": "TiFeSi", "space_group": "Amm2", "property": "altermagnetism and spin splitting", "method": {"name": "r²SCAN", "program": "dft", "known_error": "Its classing of a given order agreed with a second analysis for all 137 antiferromagnets in our tests, so it is as sure as the calculated order and structure."}, "notes": ["These values belong to the calculated collinear order, which may well not be the real one, and another order would have others.", "In the calculated order, spins are opposed in all of the Fe1–Fe2 pairs at 2.81 Å and in none of the Fe2–Fe2 pairs at 2.85 Å. An element's sites are numbered as they come in the structure. The real crystal's pattern can be another.", "The remaining notes are on the crystal's structure and ground state.", "A non-collinear magnetic order, of which none was calculated, may be lower.", "r²SCAN can give a metal moments that are too large, or that the real one lacks, and can choose the wrong order."], "caution": "The crystal's structure or ground state is in some doubt; see the notes after the results.", "structure": {"cell": {"a": 3.334, "b": 11.167, "c": 6.374}, "sites": [["Ti", "2a", 0, 0, 0], ["Ti", "4d", 0, 0.2038, 0.3875], ["Fe", "2b", 0.5, 0, 0.3347], ["Fe", "4e", 0.5, 0.1276, 0.7146], ["Si", "2a", 0, 0, 0.5903], ["Si", "4e", 0.5, 0.1663, 0.0894]], "relaxed_in": "r²SCAN", "starting_structure": "a measured one from the Crystallography Open Database"}, "values": {"is_altermagnet": false, "largest_spin_moment_within_a_sphere_μB": 2.0, "best_other_order_less_best_altermagnet_meV_per_magnetic_atom": -27}, "ground_state": {"method": "r²SCAN", "program": "dft", "energy_above_hull_meV_per_atom": 0, "magnetic_order": "antiferromagnetic"}, "notes_on_the_results": {"notes": ["It isn't an altermagnet, since a translation takes one spin's atoms to the other's, which makes the two spins' bands the same at every k-point. Of the orders that were searched, the best altermagnet lies 27 meV per Fe higher. That compares the best order of each sort on the structure and k-points of the search's rougher runs, and so leaves out what each gains by relaxing.", "The remaining notes are on the crystal's structure and ground state.", "The crystal's structure is within 0.1 Å of space group P-62m.", "The crystal's relaxation began in space group Ima2 with 18 atoms in the primitive cell, and ended within 0.03 Å of the higher symmetry of space group Amm2.", "Learned potentials relaxed some other structures of this formula and put them higher, and DFT didn't calculate them, so one may still be lower."]}}